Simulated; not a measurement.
{"formula": "SnS2", "space_group": "P-3m1", "property": "relaxed structure and formation energy", "method": {"name": "r²SCAN+rVV10", "program": "dft", "known_error": "On layered crystals in our tests, it missed measured formation enthalpies by 0.08 eV per atom and volumes by 1.9% on average. Its competing phases and elements may have used one too. Put on one zero, their energies agreed within 0.13 meV per atom in nine of ten, but about one magnetic run in fifty ended in another state."}, "notes": ["A learned potential took the relaxation's first steps, and DFT finished it. No distortion of lower symmetry was looked for, except any that an order of spins or orbitals brings, so the crystal may be unstable against one.", "The values with spin–orbit coupling rest on a further run, with no atom moved. All the others leave it out.", "The hull is built from a list of measured and predicted phases of these elements, in the same method. Most of those were relaxed by a learned potential and then loosely by DFT, which in a few left the potential's cell as it was.", "The formation energy is relative to grey Sn and orthorhombic S₈.", "The gap in r²SCAN+rVV10 is typically 20 to 30% too narrow, by our tests."], "values": {"formation_energy_eV_per_atom": -0.522, "energy_above_hull_meV_per_atom": 0, "cohesive_energy_eV_per_atom": 3.73, "band_gap_eV": 1.73, "gap_is_direct": false, "least_direct_gap_eV": 2.2, "density_g_per_cm3": 4.39, "volume_Å3_per_atom": 23.07, "magnetic_order": "none", "formation_energy_with_spin_orbit_eV_per_atom": -0.516, "band_gap_with_spin_orbit_eV": 1.73, "least_direct_gap_with_spin_orbit_eV": 2.21, "dimensions_of_bonding": 2, "is_polar": false, "nearest_neighbours_Å": {"Sn–S": 2.57}, "neighbours": {"Sn": "6 S at 2.57 Å [SnS₆ octahedron]", "S": "3 Sn at 2.57 Å"}, "shortest_distances_of_other_pairs_Å": {"Sn–Sn": 3.66}, "lowest_mixture_of_other_formulas": [{"formula": "Sn2S3", "space_group": "Pnma", "share_of_atoms": 0.833, "formation_energy_eV_per_atom": -0.523, "structure_is_from": "the Materials Project"}, {"formula": "S", "share_of_atoms": 0.167}], "energy_above_that_mixture_meV_per_atom": -86}, "measured": ["Measured at 294 K: a = 3.646 Å and c = 5.893 Å (Dalton transactions, 2016; COD 7038079). The relaxed volume is 2.1% larger. In the measured cell, the relaxed fractional coordinates put every atom within 0.02 Å of its measured place.", "The measured enthalpy of formation is −0.529 eV per atom, taken here to be of the form with space group P-3m1 (quoted by Baryshev and Thimsen, arXiv:1403.4496, 2014).", "The measured band gap is 2.34 eV, an indirect gap, extrapolated to 0 K, by optical absorption, on a single crystal, taken here to be of the form with space group P-3m1 (Kudrynskyi et al., Advanced Functional Materials, 2020).", "The measured heat capacity is 23.37 J/(K·mol of atoms), at 298 K (assessed by Robie and Hemingway, U.S. Geological Survey Bulletin 2131, 1995).", "The measured standard entropy is 29.17 J/(K·mol of atoms), at 298 K (assessed by Robie and Hemingway, U.S. Geological Survey Bulletin 2131, 1995).", "The measured highest infrared-active phonon that isn't an LO mode is 339 cm⁻¹, at room temperature, by far-infrared reflectivity, on a single crystal (Mitrinovic, Fizika, 1978).", "The measured isomer shift of its Sn atoms is 0.98 mm/s, against CaSnO₃ (quoted by Kurian and Filatov, Journal of Chemical Physics, 2009).", "The measured elastic constant C₃₃ is 39 ± 3 GPa, at 295 K, by time-domain Brillouin scattering, on a single crystal (Cheng et al., arXiv:2207.06488, 2022).", "A measured enthalpy of formation is usually for about 298 K, and from the elements in their standard states. It includes zero-point motion and the heat that the compound and its elements take up from 0 K, which a calculated formation energy leaves out.", "A measured gap includes the effects of vibrations and of spin–orbit coupling, which usually narrow it, and an optical one is lower again by the exciton's binding. Where the gap is indirect, a value that isn't said to be direct or indirect may be the lowest direct gap.", "Measured: band gap 2.1 eV (berndtite).", "Measured: band gap 2.2 eV (2H, indirect).", "Measured: cohesive energy 3.49 eV per atom (heats of formation).", "Measured: density 4.5 g/cm³ (288 to 298 K).", "Measured: density 4.46 g/cm³ (berndtite (beta)).", "Measured: formation enthalpy -167 kJ/mol (298 K).", "Measured: formation enthalpy -154 kJ/mol (298 K).", "Measured: formation enthalpy -167.4 kJ/mol (298 K).", "Measured: smallest direct gap 2.88 eV (CdI2 type, single crystal, forbidden direct transitions, optical absorption).", "Measured: smallest direct gap 2.88 eV (CdI2 type (C6), direct transition, optical absorption)."], "structure": {"cell": {"a": 3.661, "c": 5.965}, "sites": [["Sn", "1a", 0, 0, 0], ["S", "2d", "1/3", "2/3", 0.2455]], "relaxed_in": "r²SCAN+rVV10", "before_relaxation": {"source": "a calculated one from the Materials Project", "space_group": "P-3m1", "cell": {"a": 3.674, "c": 6.229}, "sites": [["Sn", "1a", 0, 0, 0], ["S", "2d", "1/3", "2/3", 0.2347]]}}, "notes_on_the_results": {"notes": ["Through its 6 S, Sn shares edges with 6 Sn.", "The strongest bonds, judged by their lengths, form layers, and the shortest contact between those is S–S at 3.70 Å.", "Another structure of this formula, one from the Materials Project in space group P6_3mc, is level with the crystal, and has nearly the same volume.", "The relaxed crystal is itself among the listed phases, one from the Materials Project, and the Materials Project or the COD lists a sample in its space group.", "No moments survive from a start with parallel spins.", "The band gap is indirect, from a point near k = (0.09, 0.09, 0) to a point near k = (0, 0.47, 0.31). The least direct gap lies at a point near k = (0, 0.46, 0.24). Here k is in the reciprocal axes of the conventional cell."]}, "run_times": {"relaxation_and_ground_state": ["r²SCAN+rVV10 single point, 2 runs (3 atoms): 3 s (108 k-points) and 8 s (144 k-points, spin-polarised) on 4 vCPUs (Intel Xeon).", "r²SCAN+rVV10 relaxation, 2 runs (3 atoms): 7 s (700 k-points, 4 steps) and 11 s (144 k-points, 7 steps) on 4 vCPUs (Intel Xeon).", "r²SCAN+rVV10 single point with band energies, 3 runs (3 atoms, 196 k-points): from 4 s (bands at 127 k-points) to 6 s (bands at 32 k-points) on 4 vCPUs (Intel Xeon), summing to 15 s.", "r²SCAN+rVV10+SOC single point with band energies (3 atoms, 108 k-points, bands at 12 k-points): 9 s on 4 vCPUs (Intel Xeon).", "Together these used 3.5 vCPU-minutes."]}}